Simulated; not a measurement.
{"series": "Pairs of N on a site of Te with a defect on a site of Zn in zinc-blende ZnTe, at the charge 0", "what_changes": "the partner", "about": "These values are gathered from the members' own records, and the series may have further members that aren't given here. A pair of members is compared in the methods that have both. The methods disagree on it if two put it in opposite orders, each by more than any stated margin, and it's otherwise too close to tell if one is within that margin. Signs are counted likewise. A percentage is null where the mean size is within the margin. Agreement between methods doesn't show that they're right.", "quantities": [{"quantity": "the relaxation volume, in Å³", "methods_and_checks": ["Plane-wave PAW DFT, from supercells' stresses, with each method on its own lattice. Against measurements, and as a share of their mean size, HSE06 missed the volumes of 12 dopants in Si, Ge, GaAs and diamond by 20% on average, the pressure shifts of 16 levels in Si, Ge, GaAs and InP by 19%, and the traceless dipoles of 6 defects in Si and diamond by 26%, with every clear sign right. Most of those levels' shifts are largely the band's own. No other host was checked, and so no oxide or nitride."], "members": [{"member": "Al on a site of Zn", "HSE06": -50.8, "DD-r²SCAN": -48.4, "r²SCAN": -47.8}, {"member": "a vacancy of Zn", "HSE06": -27.3, "DD-r²SCAN": -28.2, "r²SCAN": -29.8}], "agreement": {"margin": 0.7, "all methods": {"on_each_member's_sign": {"agree": 2, "disagree": 0}, "on_each_pair's_order": {"agree": 1, "disagree": 0}}, "DD-r²SCAN against HSE06": {"on_each_member's_sign": {"agree": 2, "disagree": 0}, "on_each_pair's_order": {"agree": 1, "disagree": 0}, "mean_difference": 0.75, "mean_absolute_difference_as_percent_of_the_mean_size": 4.2, "mean_absolute_difference_in_changes_between_members_as_percent_of_their_mean_size": 14.0}, "r²SCAN against HSE06": {"on_each_member's_sign": {"agree": 2, "disagree": 0}, "on_each_pair's_order": {"agree": 1, "disagree": 0}, "mean_difference": 0.25, "mean_absolute_difference_as_percent_of_the_mean_size": 7.0, "mean_absolute_difference_in_changes_between_members_as_percent_of_their_mean_size": 23.4}}}]}